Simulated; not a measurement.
{"material": "amorphous Zn₈₀Hf₂₀ oxide", "family": "amorphous oxide semiconductors", "design": {"base": "Zn", "second": "Hf", "second_percent": 20, "third": null, "third_percent": 0, "fourth": null, "fourth_percent": 0}, "nominal_atomic_percent": {"Hf": 9.09, "O": 54.55, "Zn": 36.36}, "method": "One cell of this glass, which learned potentials quenched from the melt and DFT then relaxed. One cell's values scatter about the glass's. Springs kept the hot anions from pairing. So fast a quench leaves more disorder than a real glass has, and the composition may really crystallise or unmix. VASP then calculated the cells in r²SCAN+rVV10 at one k-point, without spin. A cell counts as relaxed if no force is over 0.15 eV/Å. A learned potential proposes how the ions follow a strain or a field, and directions in which it slides are pinned. That can leave one cell's modulus a fifth too high. The moduli are Voigt's averages, an upper bound. Neighbours are counted within 1.32 times the cation's usual distance to its three nearest anions, and their means are over the cations. The mean bond length averages each kind of bond's median. The formation energy is from the elements' crystals and molecules, whose runs had their own cutoff and k-meshes, with no correction. The electrons' responses are plain r²SCAN's. ε∞ is from our DFT code, by perturbation theory on a 3×3×3 mesh, with the cells as VASP had relaxed them. The ions' part of κ is VASP's, with Born charges from a finite field at one k-point. The spectrum is VASP's, of independent electrons on a 3×3×3 mesh, with the empty bands raised by HSE06's shift. Tauc's line is fitted where α is 30,000 to 200,000 per cm, and no gap is given where it ends well below the cells' lowest transitions. The index is at 633 nm, from our DFT code's ε∞, with that spectrum's dispersion.", "check_against_measurements": {"summary": "Against measurements on dense films and bulk glasses of oxides and oxynitrides, this method's mean error, and its root-mean-square error in a change, were: density 1% low and 5% (45 cases); Young's modulus 18% low and 21% (29 cases); index 1% high and 3% (34 cases); dielectric constant κ 3% low and 37% (76 cases); Tauc gap 13% low and 23% (31 cases, and 1 with no value). Over amorphous materials of all sorts, they were 1% high and 2% for 50 bond lengths, and 1% high and 13% for 53 coordination numbers. No formation energy or thermal conductivity was compared. Those cases had ε∞ from VASP's finite field at one k-point, so the index and κ with our DFT code's ε∞ haven't been compared with measurements.", "properties": {"density": {"bar": "met", "least_change_taken_as_resolved": "12%"}, "Young's modulus": {"bar": "missed, with an error in a change of 21% (23% among films), against a bar of 11% and 64% for predicting no change", "least_change_taken_as_resolved": "26%"}, "refractive index": {"bar": "missed, with an error in a change of 4.1% among films, against a bar of 3.5% and 19% for predicting no change", "least_change_taken_as_resolved": "7%"}, "dielectric constant κ": {"bar": "missed, with an error in a change of 37% (45% among films), against a bar of 15% and 90% for predicting no change", "least_change_taken_as_resolved": "57%"}, "mean bond length": {"bar": "missed, with an error in a change of 2.7% among films, against a bar of 2% and 22% for predicting no change", "least_change_taken_as_resolved": "4%"}, "mean coordination number": {"bar": "missed, with an error in a change of 13% (15% among films), against a bar of 10% and 69% for predicting no change", "least_change_taken_as_resolved": "17%"}}}, "atoms_in_the_cell": {"Hf": 9, "O": 54, "Zn": 36}, "density_g_per_cm3": 6.577, "youngs_modulus_gpa": 97.505, "mean_coordination": 4.667, "mean_bond_length_angstrom": 2.02, "formation_energy_ev_per_atom": -2.099, "static_dielectric_constant": 14.089, "refractive_index": 2.07, "bulk_modulus_gpa": 108.286, "shear_modulus_gpa": 36.115, "electronic_dielectric_constant": 4.118, "hse06_gap_between_levels_at_gamma_ev": 3.062, "failures": [], "structure_from_the_learned_potential": {"cubic_cell_side_angstrom": 10.747, "positions_angstrom": {"Hf": [[9.332, 8.145, 7.181], [8.892, 8.303, 10.457], [7.091, 3.088, 8.456], [10.58, 2.782, 3.321], [2.367, 4.347, 0.419], [1.584, 2.064, 8.732], [4.137, 4.441, 8.269], [7.466, 3.086, 1.936], [3.349, 7.258, 10.005]], "O": [[7.601, 1.168, 8.867], [8.698, 3.77, 3.696], [8.076, 6.788, 3.607], [0.953, 4.066, 4.492], [9.256, 2.022, 1.923], [6.039, 5.086, 2.023], [3.757, 2.177, 5.114], [6.878, 1.087, 1.609], [9.912, 9.25, 8.913], [8.7, 10.057, 6.669], [4.169, 5.349, 10.391], [1.871, 9.318, 1.254], [1.423, 1.018, 10.416], [4.91, 10.161, 6.664], [1.893, 6.313, 0.376], [0.103, 6.645, 8.184], [7.434, 9.582, 0.181], [7.206, 0.506, 4.776], [5.121, 2.644, 7.847], [0.126, 1.134, 7.751], [5.038, 8.128, 9.081], [3.445, 5.431, 3.28], [4.326, 7.944, 1.053], [6.379, 3.105, 10.615], [4.367, 4.717, 6.157], [9.989, 1.629, 4.856], [7.161, 6.914, 0.229], [3.552, 2.877, 1.479], [8.324, 7.229, 8.742], [4.624, 0.118, 10.47], [2.136, 3.64, 7.404], [10.032, 9.944, 0.604], [0.933, 3.631, 1.662], [8.553, 4.478, 0.985], [0.367, 8.874, 6.413], [6.041, 2.846, 3.559], [2.282, 8.785, 9.073], [4.318, 10.552, 3.142], [3.246, 3.115, 9.662], [2.274, 6.977, 5.621], [7.1, 8.045, 6.558], [9.543, 9.8, 3.235], [2.78, 0.653, 7.888], [2.369, 10.116, 5.13], [0.673, 7.364, 3.382], [6.093, 5.103, 8.519], [1.21, 1.154, 2.976], [9.186, 6.295, 6.19], [0.852, 3.915, 9.766], [5.006, 7.699, 4.242], [2.949, 6.155, 8.301], [9.765, 7.251, 1.171], [7.305, 3.314, 6.423], [8.876, 3.925, 8.862]], "Zn": [[9.173, 5.51, 7.97], [7.943, 6.108, 1.791], [0.447, 10.236, 2.22], [4.565, 3.893, 2.809], [6.424, 7.061, 8.158], [1.6, 5.786, 4.008], [3.996, 6.294, 5.185], [6.154, 5.183, 10.698], [4.23, 9.41, 4.909], [4.787, 6.656, 2.445], [8.78, 5.262, 4.764], [1.879, 1.775, 1.304], [1.391, 8.513, 4.736], [6.62, 0.524, 10.428], [5.567, 3.333, 5.465], [9.554, 7.903, 3.095], [8.171, 2.261, 5.139], [6.811, 7.491, 4.809], [8.651, 0.135, 1.644], [5.943, 8.407, 0.101], [2.497, 3.584, 5.52], [9.238, 0.331, 8.307], [1.254, 10.622, 6.722], [1.677, 7.638, 7.425], [2.858, 0.886, 3.977], [4.268, 1.254, 6.774], [9.197, 10.628, 4.895], [0.905, 9.864, 10.135], [5.947, 0.809, 3.345], [6.775, 10.088, 6.377], [4.616, 2.119, 10.705], [1.143, 5.111, 8.145], [0.969, 7.56, 1.45], [9.902, 4.044, 10.58], [3.76, 9.877, 1.377], [4.005, 9.95, 8.666]]}}, "structure_relaxed_by_dft": {"cubic_cell_side_angstrom": 10.68, "positions_angstrom": {"Hf": [[9.311, 8.001, 7.19], [8.812, 8.295, 10.462], [7.135, 3.039, 8.333], [10.415, 2.788, 3.173], [2.399, 4.321, 0.379], [1.577, 2.099, 8.617], [4.206, 4.474, 8.193], [7.271, 3.183, 1.924], [3.373, 7.23, 9.969]], "O": [[7.5, 1.056, 8.517], [8.556, 3.734, 3.531], [8.053, 6.595, 3.704], [0.657, 4.108, 4.451], [9.266, 2.209, 1.512], [5.918, 4.884, 1.955], [3.546, 2.281, 4.969], [6.882, 1.153, 1.762], [9.874, 9.183, 8.893], [8.699, 9.899, 6.611], [4.214, 5.323, 10.3], [1.853, 9.275, 1.255], [1.388, 1.025, 10.275], [4.868, 10.1, 6.621], [1.929, 6.269, 0.404], [0.123, 6.642, 8.27], [7.405, 9.693, 0.113], [7.089, 0.505, 4.893], [5.19, 2.708, 7.495], [0.137, 1.19, 7.582], [5.043, 8.064, 9.016], [3.378, 5.366, 3.286], [4.301, 7.892, 1.067], [6.347, 2.801, 10.39], [4.717, 5.022, 6.258], [9.84, 1.587, 4.671], [7.08, 7.07, 0.451], [3.496, 2.806, 1.457], [8.273, 7.146, 8.803], [4.616, 0.048, 10.402], [2.178, 3.679, 7.288], [9.975, 9.908, 0.614], [0.954, 3.659, 1.661], [8.259, 4.533, 0.762], [0.396, 8.788, 6.413], [5.957, 2.859, 3.684], [2.311, 8.746, 9.018], [4.282, 10.508, 3.123], [3.296, 3.089, 9.513], [2.236, 6.89, 5.599], [7.098, 7.944, 6.56], [9.39, 9.708, 3.188], [2.804, 0.702, 7.793], [2.367, 10.051, 5.082], [0.67, 7.348, 3.367], [6.204, 5.007, 8.605], [1.121, 1.149, 2.91], [9.205, 6.15, 6.29], [0.873, 3.854, 9.722], [4.997, 7.662, 4.143], [2.945, 6.11, 8.266], [9.705, 7.211, 1.219], [7.521, 3.575, 6.307], [8.936, 3.708, 8.846]], "Zn": [[9.173, 5.419, 8.146], [8.017, 6.085, 1.841], [0.407, 10.118, 2.251], [4.369, 3.725, 2.955], [6.399, 6.971, 8.105], [1.536, 5.743, 4.009], [3.962, 6.285, 5.127], [6.27, 5.273, 10.633], [4.24, 9.35, 4.855], [4.767, 6.531, 2.386], [8.599, 5.009, 4.977], [1.797, 1.76, 1.248], [1.387, 8.454, 4.727], [6.645, 0.705, 10.315], [5.634, 3.518, 5.515], [9.462, 7.802, 3.193], [8.056, 2.204, 5.11], [6.758, 7.396, 4.817], [8.605, 0.226, 1.576], [5.875, 8.557, 0.104], [2.086, 3.386, 5.429], [9.241, 0.299, 8.194], [1.279, 10.533, 6.688], [1.708, 7.585, 7.405], [2.776, 0.87, 3.885], [4.218, 1.283, 6.571], [9.092, 10.503, 4.862], [0.908, 9.792, 10.058], [5.901, 0.812, 3.421], [6.759, 10.022, 6.517], [4.513, 2.025, 10.62], [1.152, 5.098, 8.126], [0.965, 7.505, 1.439], [9.804, 3.613, 0.012], [3.728, 9.813, 1.387], [3.999, 9.902, 8.559]]}}, "run_times": ["r²SCAN response to a field in our DFT code, 4 runs (99 atoms): 33 to 48 s each on one H100."]}